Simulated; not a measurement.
{"defect": "a vacancy of O", "passivant": "F", "place": "2.4 Å into the amorphous La₂O₃ from interface 1, amorphous La₂O₃ under amorphous SiO₂", "stack": "amorphous La₂O₃ on amorphous SiO₂", "series": ["the passivants of one O vacancy (at O62, a vacancy of O) in a stack of amorphous La₂O₃ on amorphous SiO₂, by the passivant", "F at the O vacancy of amorphous La₂O₃ in a stack of amorphous La₂O₃ on amorphous SiO₂, by its depth at interface 1, amorphous La₂O₃ under amorphous SiO₂"], "model": "The clean cell has 195 atoms and is 11.0 × 11.0 Å in the plane. It repeats 13 Å of amorphous La₂O₃ and 13 Å of amorphous SiO₂, with no vacuum. The periodic stack has 13 Å of amorphous La₂O₃ and 13 Å of amorphous SiO₂, with two abrupt interfaces and no hydrogen. Both glasses were melted and quenched together, with walls to keep their cations from mixing, on the learned potential NEP89, and then annealed on the learned potential PET-MAD, while a restraint kept the layers from polarising along the normal. This one was chosen from 8 that r²SCAN relaxed, by their energies, gaps, built-in fields and odd coordinations. r²SCAN aged it by keeping whichever of 280 local disturbances lowered it, and relaxed its atoms and its period at a fixed area. It is one model of many possible local structures.", "method": "Plane-wave PAW DFT in our DFT code, with waves that fade out about a cutoff of 510 eV and end at 561, the one k-point (¼, ¼, ¼) and 0.01 eV of Gaussian smearing. The meta-GGA r²SCAN and the screened hybrid HSE06 each relaxed all the atoms, at a fixed lattice. The learned potential PET-MAD, which knows no charge, relaxed 40 starts of the bare defect and 44 with the passivant, and proposed their forms. Rough neutral single points, and then the relaxed states' orbitals, suggested which charges could be stable with the Fermi level between about -0.2 and 5.0 eV on HSE06's scale below. No charge past ±4 was tried, nor past ±2 in a cell that differs from the clean one only by an O atom or an added H. r²SCAN relaxed the likeliest forms, and any that were built by rule, with the charge +2, +1, 0 or −1 when bare and +1, 0 or −1 with the passivant. In each charge that the bare defect or the passivated one held, it also relaxed any new form among the lowest two that another learned potential found from those forms and 32 or more distortions. For the bare and the passivated defect that search had two rounds, whose starts and forms are counted together, repeats included. The second had more and other distortions, and handed up to twice as many forms to r²SCAN. In the end, in the model of the images, one Gaussian and its dipole were replaced, unless that gave a lower energy, by three Gaussian charges of either sign, at the defect's centre and 4 Å above and below it, which add up to its own and are fitted to the far atoms' potential. The forms were then ranked again. HSE06 relaxed the lowest of them, and further starts. Each charge's lowest state was then solved again with a free spin and a search for lower electronic states. A charge counts only if it stays at the defect, and its periodic images are removed by this study's own solution of Komsa and Pasquarello's model for layered dielectrics. The single points are only of the charges that HSE06 holds. So small a cell can't show a shallow level. A layer's band edges are calculated apart, in the same functional on a k-mesh, and lined up by the potential at its inner atoms. They are the bulk material's, and lack a thin layer's confinement, though a monolayer's are those of the lone sheet. A crystal's have r²SCAN's shift from spin–orbit coupling, which nothing else has, and a glass's lie in the tails of its bands. No energy has vibrations or temperature.", "known_errors": "Against 10 measured activation energies of H₂'s reaction with dangling bonds and of the H's loss, with zero-point terms, HSE06 was 0.35 eV off on average (16% of their size). That missed our marks, but beat predicting no change between like cases. The others' mean misses were: HISS 0.36 eV (17%), r²SCAN 0.39 eV (18%). At the Si and Ge of a channel, its barriers counted from H₂ in the gas were on average 0.33 eV too low (21%), and its energies to free an H atom 0.48 eV too high (18%). Some of the measured barriers count from H₂ dissolved in the oxide, which could move that first error by 0.1 eV (6%) either way. Those are all in Si, SiGe, SiC or SiO₂, and no other material's, passivant's or step's energy was checked. r²SCAN's anharmonic X–H stretches were on average 2.6% from 12 measured ones, some of them on free surfaces. That failed our check, as it did no better between like cases than predicting no change. Against 10 measured levels of dangling bonds at Si and SiC under SiO₂, HSE06 was 0.58 eV off on average (28% of the gap). That failed our check, as it did no better between like cases than predicting no change. On Si its +1/0 levels were on average 0.31 eV too low (28%), and its 0/−1 levels 0.13 eV too high (12%). On SiC those of a C adatom over a second-layer C, which may not be the measured centre, were 2.01 eV too high (62%). Against 46 measured levels of main-group defects in bulk crystals, placed in the middle of such stacks' channels, HSE06 gave a value for 43, and was 0.13 eV off on average (7% of the gap). That missed our marks, but beat predicting no change between like cases. Against 24 measured levels of transition metals placed likewise, HSE06 was 0.18 eV off on average (13% of the gap). That passed our check. Against 9 measured levels in insulators, which are less surely assigned, HSE06 gave a value for 7, and was 0.54 eV off on average (8% of the insulator's calculated gap), mostly too low. That missed our marks, but beat predicting no change between like cases. Against 36 measured valence offsets at insulators, HSE06 was 0.73 eV off on average (36% of their size), mostly too low. That missed our marks, but beat predicting no change between like cases. HSE06's isotropic hyperfine couplings were a median of 22% from 9 measured ones. That missed our marks, but beat predicting no change between like cases. A 4×4 k-mesh moved r²SCAN's formation energies of seven defects by up to 0.03 eV (about 1%) in a stack on Si that is 12 Å wide, and a Si vacancy's by 0.18 eV (about 5%) in one of 11 Å. The search for forms had one round unless the method says two, and it can miss a lower one, above all in a glass. After one round, a harder search put some charge over 0.1 eV lower in r²SCAN in 18 of 70 random defects, by 0.55 eV on average (19% of those formation energies) and up to 1.3. After two, a third round did so in 8 of 50 others, by 0.47 eV on average (23% of those formation energies) and up to 1.0. A state with fewer than two unpaired electrons had our DFT code's light search for lower electronic states, and its standard one lowered none of 180 such states. In 139 defects, VASP's r²SCAN levels on the same structures differed by 0.02 eV on average (0.8% of the first layer's HSE06 gap). In 73 cases drawn at random, a wider search from another seed found a passivated form over 0.1 eV lower in r²SCAN for 21, by up to 3.44 eV (74% of its binding energy). In 69 cases, VASP's r²SCAN binding energy on the same structures differed by 0.03 eV on average (0.5%).", "notes": ["The lone interstitial: In HSE06's charge −1 it brings the new bonds La1–F196, La7–F196, La12–F196, La15–F196, La17–O85, La20–O85, La28–O146, La31–O146 and La34–O62. Charge +1 is lower in part of the gap, with holes in a new bond between two of the stack's anions beside the F. In HSE06's charge −1 the stack has rebonded well beyond the defect, and an atom over 5 Å away has moved by over 1 Å. Its energy and levels include that rearrangement.", "Bare: In HSE06 the search found a lower electronic state for charge −2, whose energy is given without a relaxation of its own.", "Bare: No vacancy was annealed. An ionic glass can close up around an ionised one, so charge +2 may reach lower forms, which would raise its levels. In two bulk cells of amorphous IGZO, anneals gained 0.5 to 0.9 eV, though much of that may have been the glass's own ageing.", "Bare: A level within about 1 eV of an edge of amorphous La₂O₃ may be that of a carrier which the glass traps by itself, beside the defect.", "Bare: HSE06's charge −2 has opposed spins, and is a broken-symmetry state.", "With the passivant: In r²SCAN the search found a lower electronic state for charge −1, whose energy is given without a relaxation of its own.", "With the passivant: In HSE06 these atoms have left their sites in the clean stack, by up to 2.7 Å: in charge −1, F196. The energies and levels of such a charge include that rearrangement.", "With the passivant: A level within about 1 eV of an edge of amorphous La₂O₃ may be that of a carrier which the glass traps by itself, beside the defect.", "The interstitial F that some binding energies count from isn't at the named place in every charge. In HSE06 its charge −1 lies 2.4 Å into the amorphous La₂O₃."], "conventions": "Edges, levels and orbitals count from each functional's own valence edge of amorphous La₂O₃, where that layer comes nearest to the bare defect, though a lone interstitial inside that layer counts from the edge at its own place. A built-in field makes that edge vary with depth, which moves any energy that changes the charge. A binding energy is what it takes to remove the passivant, and a reaction energy is negative where passivation gives energy off. An energy at an edge or at mid-gap has the Fermi level there in amorphous La₂O₃, and each defect in its lowest held charge. Atoms keep their numbers in the clean stack, added ones follow those, and z runs across the layers. Each near atom is at its periodic image nearest the defect, so a bond may cross the cell's edge. An IAO charge is an atom's charge in our DFT code's intrinsic atomic orbitals.", "band_edges_eV": {"HSE06": {"amorphous La₂O₃": {"valence": 0.0, "conduction": 4.72}, "amorphous SiO₂": {"valence": -2.09, "conduction": 5.38}}, "HISS": {"amorphous La₂O₃": {"valence": 0.0, "conduction": 5.35}, "amorphous SiO₂": {"valence": -2.37, "conduction": 6.17}}, "TASK": {"amorphous La₂O₃": {"valence": 0.0, "conduction": 4.85}, "amorphous SiO₂": {"valence": -2.15, "conduction": 6.34}}, "r²SCAN": {"amorphous La₂O₃": {"valence": 0.0, "conduction": 3.73}, "amorphous SiO₂": {"valence": -1.88, "conduction": 4.48}}}, "binding_energy_eV": {"against a free F atom": {"with both in charge +1": {"HSE06": 6.9, "HISS": 7.05, "r²SCAN": 7.11}, "with both in charge 0": {"HSE06": 6.64, "HISS": 6.78, "r²SCAN": 6.95}, "with both in charge −1": {"HSE06": 6.66, "HISS": 6.85}, "at the valence edge": {"HSE06": 3.86, "HISS": 3.54, "r²SCAN": 4.8}, "at mid-gap": {"HSE06": 6.22, "HISS": 6.21, "r²SCAN": 6.66}, "at the conduction edge": {"HSE06": 6.59, "HISS": 6.73, "r²SCAN": 7.13}}, "against interstitial F, as found at one place 5.2 Å into the amorphous La₂O₃": {"at the valence edge, with that in its lowest charge, which in HSE06 is +1": {"HSE06": -1.12, "r²SCAN": 0.39}}}, "reaction_energy_at_mid-gap_eV": {"exchanging atoms with F₂ molecules": {"HSE06": -5.44, "HISS": -5.56, "r²SCAN": -5.81}, "from HF, giving off 1/2 H₂": {"HSE06": -2.54, "HISS": -2.52, "r²SCAN": -2.99}}, "effect on the gap of amorphous La₂O₃": {"bare, it has a deep level in the gap; with the passivant, it has a deep level in the gap": ["HSE06", "HISS", "TASK", "r²SCAN"]}, "lowest_held_charges_as_the_Fermi_level_rises_through_that_gap": {"bare": {"HSE06": ["+2", "+1", "0", "−1", "−2"], "HISS": ["+2", "+1", "0", "−1", "−2"], "TASK": ["+2", "+1", "0", "−1", "−2"], "r²SCAN": ["+2", "+1", "0"]}, "passivated": {"HSE06": ["+1", "0", "−1"], "HISS": ["+1", "0", "−1"], "TASK": ["+1", "0", "−1"], "r²SCAN": ["+1", "0", "−1"]}}, "charge_transition_levels_eV": {"bare": {"+2/+1": {"HSE06": 3.05, "HISS": 3.52, "TASK": 2.74, "r²SCAN": 2.31}, "+1/0": {"HSE06": 3.8, "HISS": 4.31, "TASK": 3.69, "r²SCAN": 3.11}, "0/−1": {"HSE06": 4.32, "HISS": 4.86, "TASK": 3.92}, "−1/−2": {"HSE06": 4.66, "HISS": 5.24, "TASK": 4.31}}, "passivated": {"+1/0": {"HSE06": 4.07, "HISS": 4.59, "TASK": 3.77, "r²SCAN": 3.26}, "0/−1": {"HSE06": 4.3, "HISS": 4.78, "TASK": 4.31, "r²SCAN": 3.56}}}, "agreement_of_the_functionals": {"spread_of_the_binding_energy_at_mid-gap": "0.45 eV, or 7% of HSE06's binding energy", "all_give_the_reaction_with_the_elements_one_sign": true}, "bare_at_mid-gap_in_HSE06": [{"charge": "+2", "net_spin_moment_mu_B": 0, "atoms": [{"atom": "La15", "bonds_angstrom": {"O167": 2.296, "O140": 2.35, "O84": 2.357, "O63": 2.499, "O187": 2.534, "O172": 3.098}, "iao_charge": 1.32, "iao_charge_in_the_clean_stack": 1.22}, {"atom": "La12", "bonds_angstrom": {"O168": 2.244, "O88": 2.297, "O134": 2.329, "O167": 2.47, "O74": 2.544}, "iao_charge": 1.06, "iao_charge_in_the_clean_stack": 1.11}, {"atom": "La24", "bonds_angstrom": {"O48": 2.285, "O131": 2.323, "O142": 2.35, "O45": 2.498, "O181": 2.727, "O187": 2.77}, "iao_charge": 1.16, "iao_charge_in_the_clean_stack": 1.19}, {"atom": "La34", "bonds_angstrom": {"O89": 2.203, "O190": 2.337, "O126": 2.484, "O64": 2.588, "O45": 2.595, "O63": 2.688}, "iao_charge": 1.16, "iao_charge_in_the_clean_stack": 1.2}, {"atom": "La8", "bonds_angstrom": {"O132": 2.292, "O66": 2.349, "O153": 2.354, "O178": 2.571, "O81": 2.622, "O56": 2.699}, "iao_charge": 1.1, "iao_charge_in_the_clean_stack": 1.1}, {"atom": "O168", "bonds_angstrom": {"La12": 2.244, "La3": 2.566, "La19": 2.578, "La11": 2.859}, "bond_angles_degrees": [87.6, 88.8, 108.6, 111.4, 117.9, 132.1], "iao_charge": -0.75, "iao_charge_in_the_clean_stack": -0.77}, {"atom": "La10", "bonds_angstrom": {"O87": 2.277, "O56": 2.326, "O86": 2.343, "O75": 2.407, "O178": 2.592, "O81": 2.893}, "iao_charge": 1.08, "iao_charge_in_the_clean_stack": 1.1}, {"atom": "O195", "bonds_angstrom": {"La3": 2.327, "La16": 2.331, "La22": 2.373}, "bond_angles_degrees": [101.5, 106.8, 151.5], "iao_charge": -0.71, "iao_charge_in_the_clean_stack": -0.72}], "distances_across_the_defect_angstrom": {"La15–La12": 4.44, "La24–La34": 4.57, "La15–La24": 4.7, "La15–La34": 4.79, "La12–La34": 5.56, "La12–La24": 5.64}, "new_bonds_angstrom": {"La8–O81": 2.62, "La15–O172": 3.1, "La19–O168": 2.58}, "broken_bonds_angstrom": {"La8–O168": 3.6, "La10–O195": 3.45, "La19–O177": 3.19, "La33–O58": 3.33}, "largest_move_of_a_host_atom_angstrom": {"within 5 Å": 0.58, "beyond": 0.51}, "localised_orbitals": [{"eV": 3.94, "spin": "both", "filling": 0.0, "share_on_the_near_atoms": 0.85, "largest_shares": {"La24": 0.12, "La12": 0.12, "O167": 0.08, "La15": 0.08}}], "included_correction_for_periodic_images_eV": 0.25}], "passivated_in_HSE06": [{"charge": "+1", "net_spin_moment_mu_B": 0, "atoms": [{"atom": "F196", "bonds_angstrom": {"La15": 2.459, "La12": 2.787, "La24": 2.922}, "bond_angles_degrees": [99.2, 104.5, 136.9], "iao_charge": -0.58}, {"atom": "La8", "bonds_angstrom": {"O132": 2.284, "O153": 2.336, "O66": 2.341, "O178": 2.544, "O56": 2.744, "O81": 2.757}, "iao_charge": 1.1, "iao_charge_in_the_clean_stack": 1.1}, {"atom": "O168", "bonds_angstrom": {"La12": 2.271, "La3": 2.555, "La19": 2.674, "La11": 2.708}, "bond_angles_degrees": [89.5, 91.1, 105.5, 107.7, 121.8, 133.2], "iao_charge": -0.76, "iao_charge_in_the_clean_stack": -0.77}], "new_bonds_angstrom": {"La8–O81": 2.76, "La12–F196": 2.79, "La15–F196": 2.46, "La19–O168": 2.67, "La24–F196": 2.92}, "broken_bonds_angstrom": {"La8–O168": 3.42}, "largest_move_of_a_host_atom_angstrom": {"within 5 Å": 0.3, "beyond": 0.41}, "included_correction_for_periodic_images_eV": 0.06, "near_atoms_angstrom": {"F196": [-0.19, -0.34, 0.04], "La15": [-1.06, -0.09, 2.33], "La12": [-2.18, 1.04, -1.35], "La34": [2.73, 0.96, 0.42], "O63": [1.24, 0.83, 2.56], "O167": [-2.71, 0.94, 1.0], "La24": [0.97, -3.02, -0.01], "O89": [2.52, 1.09, -1.77], "O45": [2.91, -1.62, 0.62], "O187": [-0.64, -2.56, 2.15], "O168": [-0.76, 2.31, -2.59], "La3": [1.02, 0.7, -3.46], "O134": [-2.51, -0.94, -2.56], "O190": [2.44, 3.31, 0.46], "O131": [-0.32, -3.69, -1.86], "O74": [-2.42, 3.5, -0.41], "O140": [-1.76, 1.84, 3.58], "La19": [-0.65, 4.74, -1.48], "O178": [2.76, 1.85, -4.5], "O153": [1.32, 4.88, -2.87], "La11": [-2.81, 3.15, -4.16], "La8": [1.21, 3.82, -4.95], "O132": [-1.02, 3.86, -5.43], "O66": [0.74, -5.01, -5.69], "O56": [1.02, 3.0, -7.56], "O81": [3.56, 4.43, -6.27]}}, {"charge": "0", "net_spin_moment_mu_B": 1, "atoms": [{"atom": "F196", "bonds_angstrom": {"La15": 2.488, "La12": 2.729, "La34": 2.853}, "bond_angles_degrees": [96.0, 106.8, 134.2], "iao_charge": -0.57}], "new_bonds_angstrom": {"La12–F196": 2.73, "La15–F196": 2.49, "La19–O168": 2.87, "La34–F196": 2.85}, "largest_move_of_a_host_atom_angstrom": {"within 5 Å": 0.38, "beyond": 0.27}, "hirshfeld_spins": {"La7": 0.2, "La12": 0.14, "La15": 0.13, "La1": 0.13}, "hyperfine_couplings_MHz": [{"atom": "La7", "isotope": "La-139", "isotropic": 149.6, "principal_values": [133.5, 134.2, 181.1]}, {"atom": "La1", "isotope": "La-139", "isotropic": 106.7, "principal_values": [96.8, 99.2, 124.1]}, {"atom": "F196", "isotope": "F-19", "isotropic": 85.0, "principal_values": [66.4, 66.6, 121.8]}, {"atom": "La12", "isotope": "La-139", "isotropic": 86.1, "principal_values": [73.7, 77.5, 107.2]}], "localised_orbitals": [{"eV": 3.41, "spin": "up", "filling": 1.0, "share_on_the_near_atoms": 0.48, "largest_shares": {"La7": 0.15, "La12": 0.08, "O167": 0.08, "La1": 0.08}}], "included_correction_for_periodic_images_eV": 0.0}, {"charge": "−1", "net_spin_moment_mu_B": 0, "atoms": [{"atom": "F196", "bonds_angstrom": {"La7": 2.491, "La15": 2.734, "La1": 2.748, "La12": 2.847}, "bond_angles_degrees": [84.7, 86.7, 88.5, 90.5, 98.3, 173.0], "iao_charge": -0.54}], "new_bonds_angstrom": {"La1–F196": 2.75, "La7–F196": 2.49, "La12–F196": 2.85, "La15–F196": 2.73, "La19–O168": 2.95}, "largest_move_of_a_host_atom_angstrom": {"within 5 Å": 0.33, "beyond": 0.5}, "localised_orbitals": [{"eV": 3.81, "spin": "down", "filling": 1.0, "share_on_the_near_atoms": 0.56, "largest_shares": {"La15": 0.17, "La12": 0.16, "La34": 0.13, "La24": 0.11}}, {"eV": 3.84, "spin": "up", "filling": 1.0, "share_on_the_near_atoms": 0.51, "largest_shares": {"La24": 0.15, "La3": 0.15, "La12": 0.14, "La34": 0.12}}], "included_correction_for_periodic_images_eV": 0.02}], "higher_forms_with_the_passivant": {"charge +1": {"HSE06": [{"eV_higher": 0.15, "net_spin_moment_mu_B": 0, "new_bonds_angstrom": {"La7–F196": 2.63, "La12–O89": 2.74, "La12–F196": 2.69, "La15–F196": 2.53, "La20–O73": 2.6, "La24–O89": 2.82}, "broken_bonds_angstrom": {"La10–O178": 3.56, "La20–O89": 4.97}}], "r²SCAN": [{"eV_higher": 0.13, "net_spin_moment_mu_B": 0, "new_bonds_angstrom": {"La3–F196": 2.74, "La8–O81": 2.87, "La12–F196": 2.69, "La17–O89": 2.67, "La34–F196": 2.69}}]}, "charge 0": {"HSE06": [{"eV_higher": 0.11, "net_spin_moment_mu_B": 1, "new_bonds_angstrom": {"La1–F196": 2.79, "La7–F196": 2.51, "La8–O81": 2.98, "La12–F196": 2.87, "La15–F196": 2.68, "La19–O168": 2.91}, "broken_bonds_angstrom": {"La8–O168": 3.32}}], "r²SCAN": [{"eV_higher": 0.09, "net_spin_moment_mu_B": 1, "new_bonds_angstrom": {"La1–F196": 2.75, "La7–F196": 2.54, "La8–O81": 3.06, "La12–F196": 2.86, "La15–F196": 2.77}, "broken_bonds_angstrom": {"La8–O168": 3.18}}, {"eV_higher": 0.18, "net_spin_moment_mu_B": 1, "new_bonds_angstrom": {"La8–O81": 2.66, "La10–O195": 2.89, "La12–F196": 2.64, "La15–F196": 2.45, "La17–O89": 2.68, "La18–O55": 2.78, "La34–F196": 2.78, "La35–O178": 2.73}, "broken_bonds_angstrom": {"La8–O178": 3.51, "La27–O55": 3.65, "La33–O58": 3.4}}]}, "charge −1": {"HSE06": [{"eV_higher": 0.14, "net_spin_moment_mu_B": 0, "new_bonds_angstrom": {"La12–F196": 2.62, "La15–F196": 2.5, "La19–O168": 2.85, "La34–F196": 2.7}, "broken_bonds_angstrom": {"La16–O87": 3.32}}], "r²SCAN": [{"eV_higher": 0.14, "net_spin_moment_mu_B": 0, "new_bonds_angstrom": {"La3–O134": 2.93, "La12–F196": 2.64, "La15–F196": 2.53, "La34–F196": 2.73}}]}}, "run_times": ["r²SCAN relaxation in our DFT code, 14 runs (194 to 195 atoms): 94 to 1,216 s each on 16 vCPUs (AMD EPYC, Intel Xeon).", "search of the defect's forms with the learned potential PET-MAD, 6 runs (194 to 196 atoms): 101 to 308 s each on 16 vCPUs (AMD EPYC, Intel Xeon).", "r²SCAN single point with a search for lower states in our DFT code, 4 runs (194 to 195 atoms): 114 to 731 s each on 16 vCPUs (AMD EPYC, Intel Xeon).", "r²SCAN rough single points on the proposed forms in our DFT code, 13 runs (194 to 196 atoms): 71 to 391 s each on 16 vCPUs (AMD EPYC, AMD EPYC 9755, Intel Xeon, Intel Xeon 6975P-C).", "relaxations with a learned potential, and not DFT, 16 runs (194 to 196 atoms): 5 to 18 s each on one shared H100.", "HSE06 relaxation in our DFT code, 8 runs (194 to 195 atoms): 160 to 3,085 s each on 16 vCPUs (AMD EPYC, Intel Xeon).", "HSE06 single point with a search for lower states in our DFT code (195 atoms): 28 s on one H200.", "HSE06 single point with a search for lower states in our DFT code, 5 runs (194 atoms): 435 to 3,412 s each on 32 vCPUs (AMD EPYC).", "r²SCAN relaxation in our DFT code, 52 runs (195 to 196 atoms): 9 to 54 s each on one H100.", "r²SCAN single point with a search for lower states in our DFT code, 8 runs (195 to 196 atoms): 12 to 30 s each on one H100.", "HSE06 relaxation in our DFT code, 12 runs (195 to 196 atoms): 19 to 35 s each on one H100.", "HSE06 single point with a search for lower states in our DFT code, 6 runs (195 to 196 atoms): 30 to 54 s each on one H100.", "HISS single point with a search for lower states in our DFT code, 5 runs (194 atoms): 460 to 2,822 s each on 32 vCPUs (AMD EPYC).", "HISS single point with a search for lower states in our DFT code (195 atoms): 43 s on one H200.", "TASK single point with a search for lower states in our DFT code, 6 runs (194 to 195 atoms): 116 to 1,389 s each on 16 vCPUs (AMD EPYC, Intel Xeon, Intel Xeon 6975P-C).", "HISS single point with a search for lower states in our DFT code, 3 runs (195 atoms): 44 to 80 s each on one H100.", "TASK single point with a search for lower states in our DFT code, 3 runs (195 atoms): 12 to 36 s each on one H100."]}